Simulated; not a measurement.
{"formula": "Ba2SrGa2As4", "space_group": "C2/m", "property": "lattice thermal conductivity", "of": {"temperature_K": 600}, "method": {"name": "the phonons' Boltzmann equation with three-phonon, four-phonon and isotope scattering, and wave-like tunnelling between branches, on forces from r²SCAN+rVV10", "program": "The DFT code, phono3py 4.13 and FourPhonon 1.3, with our own scripts for the force constants", "known_error": "In our test of r²SCAN near 300 K on 7 crystals with such strongly damped phonons, it was typically a factor of 1.4 from the measured value, and mostly too low."}, "notes": ["Ba and Sr are ordered here on sites with like surroundings, over which a real sample may mix them at random. The conductivity is the ordered model's. Scattering by disorder is left out, so the disordered alloy's may be several times lower, above all where it mixes unlike masses.", "The conductivity is a mean over directions, for the perfect lattice as it is at 0 K, whether or not that survives to this temperature.", "The force constants were fitted to the forces in 158 randomly displaced supercells, without the long-range forces of Born charges, for which the crystal's gap in r²SCAN+rVV10 is too narrow.", "The strongest bonds set the cubic forces' share, which says little of a loosely held atom.", "The carriers' medians are weighted by the heat that each mode carries, and that of the free path needn't be the product of the other two. These medians follow whichever modes still carry the heat, so more scattering can raise them.", "The carriers' speed along a direction is only its part that way, and the figures that name no direction are of the mean.", "Branches are counted from the lowest at each wavevector.", "The phonons' mesh has 1,350 wavevectors, and a listed mode's share of the heat is that of all its equivalent wavevectors together. The modes nearest Γ also stand for the longer waves that the mesh misses, so their shares, and those of the lowest frequencies, depend on the mesh.", "Tunnelling between branches is in the conductivity, and is left out of the shares of the heat and of the medians.", "An element's sites are numbered in the order in which the structure lists them.", "Wavevectors q are in the reciprocal axes of the conventional cell."], "caution": "Some of these results are doubtful; see the notes after them.", "values": {"conductivity_W_per_m_K": 0.96, "conductivity_by_axis_W_per_m_K": {"a": 0.8, "b": 1.4, "c": 0.66}, "principal_conductivities_W_per_m_K": [0.66, 0.83, 1.4], "isotopically_pure_conductivity_W_per_m_K": 0.97, "conductivity_in_100_nm_grains_W_per_m_K": 0.83, "conductivity_by_axis_within_one_100_nm_grain_W_per_m_K": {"a": 0.68, "b": 1.2, "c": 0.56}, "frequency_below_which_heat_is_carried_in_100_nm_grains_cm-1": {"50%": 45, "90%": 101}, "percent_of_heat_by_the_lowest_three_branches_in_100_nm_grains": 67, "lattice_thermal_diffusivity_mm2_per_s": 0.66, "isochoric_heat_capacity_MJ_per_m3_K": 1.47, "heat_carriers": {"median_free_path_nm": 9.9, "median_speed_km_per_s": 1.9, "median_lifetime_ps": 4.8, "percent_of_heat_capacity_that_carries_half_the_heat": 1.3}, "heat_carriers_along_the_best_direction": {"median_speed_km_per_s": 1.3, "median_lifetime_ps": 3.6, "percent_of_heat_capacity_that_carries_half_the_heat": 1.8}, "heat_carriers_along_the_worst_direction": {"median_speed_km_per_s": 1.4, "median_lifetime_ps": 5.9, "percent_of_heat_capacity_that_carries_half_the_heat": 0.46}, "frequency_below_which_heat_is_carried_cm-1": {"50%": 40, "90%": 95}, "percent_of_heat_by_frequency_cm-1": {"0 to 20": 17, "20 to 40": 33, "40 to 60": 22, "60 to 80": 12, "80 to 100": 7, "100 to 120": 3, "120 to 140": 1, "over 140": 4}, "percent_of_heat_by_branch": {"1": 20, "2": 26, "3": 26, "4": 4, "5": 4, "6": 3, "7 to 27": 17}, "modes_that_carry_the_most_heat": [{"branch": 3, "at": "q = (0, 1/15, 0)", "equivalent_wavevectors": 2, "frequency_cm-1": 21, "speed_km_per_s": 3.9, "lifetime_ps": 27, "percent_of_heat": 2.6}, {"branch": 3, "at": "q = (0, 0, 1/9)", "equivalent_wavevectors": 2, "frequency_cm-1": 19, "speed_km_per_s": 3.8, "lifetime_ps": 27, "percent_of_heat": 2.1}, {"branch": 3, "at": "q = (1/5, 1/15, 0)", "equivalent_wavevectors": 4, "frequency_cm-1": 27, "speed_km_per_s": 3.8, "lifetime_ps": 13, "percent_of_heat": 1.9}, {"branch": 3, "at": "q = (1/5, 1/15, −1/9)", "equivalent_wavevectors": 4, "frequency_cm-1": 28, "speed_km_per_s": 3.7, "lifetime_ps": 11, "percent_of_heat": 1.4}, {"branch": 3, "at": "q = (1/5, 0, 0)", "equivalent_wavevectors": 2, "frequency_cm-1": 18, "speed_km_per_s": 3.9, "lifetime_ps": 19, "percent_of_heat": 1.4}, {"branch": 3, "at": "q = (0, 1/15, 1/9)", "equivalent_wavevectors": 4, "frequency_cm-1": 27, "speed_km_per_s": 3.5, "lifetime_ps": 9.8, "percent_of_heat": 1.2}, {"branch": 2, "at": "q = (1/5, 0, −1/9)", "equivalent_wavevectors": 2, "frequency_cm-1": 12, "speed_km_per_s": 2.2, "lifetime_ps": 40, "percent_of_heat": 1.1}, {"branch": 1, "at": "q = (0, 1/15, 1/9)", "equivalent_wavevectors": 4, "frequency_cm-1": 15, "speed_km_per_s": 2.0, "lifetime_ps": 24, "percent_of_heat": 1.0}], "heat_capacity_weighted_anharmonic_linewidth_percent_of_frequency": 4.2, "cubic_forces_at_classical_thermal_displacements_percent_of_harmonic": 30, "four_phonon_percent_of_heat_carrying_phonons_scattering": 10, "tunnelling_percent_of_conductivity": 15}, "structure": {"cell": {"a": 16.206, "b": 4.212, "c": 7.814, "beta": 110.04}, "sites": [["Ba", "4i", 0.1275, 0, 0.5511], ["Sr", "2a", 0, 0, 0], ["Ga", "4i", 0.3325, 0, 0.0261], ["As", "4i", 0.2122, 0, 0.1787], ["As", "4i", 0.4736, 0, 0.2663]], "relaxed_in": "r²SCAN+rVV10", "starting_structure": "a calculated one from the Alexandria database"}, "ground_state": {"method": "r²SCAN+rVV10", "program": "dft", "energy_above_hull_meV_per_atom": 20, "magnetic_order": "none"}, "notes_on_the_results": {"notes": ["The direction of the lowest principal value lies 3° from c.", "The conductivity would be 11% higher without four-phonon scattering, and 1% lower in the relaxation-time approximation.", "Our own correction for the longest sound waves, which phono3py's mesh samples poorly, gives 8% of the conductivity.", "The grains' walls are taken to scatter every phonon. The conductivity in grains includes 0.15 W/(m K) of tunnelling, which was calculated again with the walls' scattering added to the modes' widths. The values by axis within one grain include tunnelling.", "Tunnelling isn't calculated again for the mean values without four-phonon scattering and with one isotope of each element, but is held at 0.15 W/(m K).", "By the fitted force constants, the lowest optical mode at Γ is 60 cm⁻¹, with 32% of its kinetic energy on As (25% on As1), 29% on Ba, 22% on Ga and 16% on Sr; and the lowest mode of the waves that double the cell, at q = (0, 0, 1/2), is 29 cm⁻¹, moving the atoms mostly along b, with 38% of its kinetic energy on As (24% on As1 and 15% on As2), 26% on Ba, 23% on Ga and 13% on Sr. Under 40 cm⁻¹ the fit can be off by tens of cm⁻¹, and can hide a weak instability. A mode can be low because its atoms are heavy, so these shares needn't show which atom is held most loosely.", "At 600 K its phonons are strongly damped. Heat then also shifts their frequencies, which is left out, and can change the value by a third or more.", "A separate calculation of its harmonic spectrum, by frozen waves, found no imaginary mode at its own wavevectors.", "The remaining notes are on the crystal's structure and ground state.", "In r²SCAN+rVV10, a gap as narrow as this crystal's is often half the real one, or less."]}, "run_times": {"this_property": ["Drawing of randomly displaced supercells: 1 s on 4 vCPUs (AMD EPYC).", "r²SCAN+rVV10 single point, 162 runs: from 20 s (36 atoms, 18 k-points) to 83 s (45 atoms, 36 k-points) on 16 vCPUs (Intel Xeon), summing to 1.8 h.", "phono3py and FourPhonon, phonon Boltzmann transport with three-phonon scattering and randomly sampled four-phonon processes, after a fit of force constants to given forces (9 atoms, 1,350 three-phonon q-points): 6.1 min on 16 vCPUs (Intel Xeon).", "Together these used 31 vCPU-hours."]}}